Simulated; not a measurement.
{"formula": "Nb4MnRu5", "space_group": "C2/m", "property": "relaxed structure and formation energy", "method": {"name": "r²SCAN", "program": "dft", "known_error": "On magnetic metals in our tests, it missed measured formation enthalpies by 0.08 eV per atom and volumes by 2% on average. Its competing phases and elements may have used any of our builds. Put on one zero, their energies agreed within 0.13 meV per atom in nine of ten, but about one magnetic run in fifty ended in another state."}, "notes": ["A learned potential took the relaxation's first steps, and DFT finished it. No distortion of lower symmetry was looked for, except any that an order of spins or orbitals brings, so the crystal may be unstable against one.", "The hull is built from a list of measured and predicted phases of these elements, in the same method. Most of those were relaxed by a learned potential and then loosely by DFT, which in a few left the potential's cell as it was.", "In our tests the cohesive energies of 22 transition metals missed by 0.4 eV per atom on average, and a compound carries its elements' errors in proportion.", "The states at the Fermi level are averaged over about 0.1 eV.", "A label such as Nb1 counts that element's sites, in the structure's order.", "The formation energy is relative to bcc Nb, antiferromagnetic δ-Mn (lower in r²SCAN than its usual form) and hcp Ru.", "Our list of phases has no other structure of this formula, so none was compared.", "r²SCAN can give a metal moments that are too large, or that the real one lacks, and can choose the wrong order."], "structure": {"cell": {"a": 14.532, "b": 4.295, "c": 5.349, "beta": 112.72}, "sites": [["Nb", "4i", 0.1979, 0, 0.2668], ["Nb", "4i", 0.4155, 0, 0.1827], ["Mn", "2a", 0, 0, 0], ["Ru", "2c", 0, 0, 0.5], ["Ru", "4i", 0.2025, 0, 0.7889], ["Ru", "4i", 0.3841, 0, 0.636]], "relaxed_in": "r²SCAN", "before_relaxation": {"source": "a calculated one from the Alexandria database", "space_group": "C2/m", "cell": {"a": 14.361, "b": 4.301, "c": 5.408, "beta": 112}, "sites": [["Nb", "4i", 0.1936, 0, 0.2636], ["Nb", "4i", 0.4188, 0, 0.1715], ["Mn", "2a", 0, 0, 0], ["Ru", "2c", 0, 0, 0.5], ["Ru", "4i", 0.2035, 0, 0.7886], ["Ru", "4i", 0.3849, 0, 0.6244]]}}, "values": {"formation_energy_eV_per_atom": -0.215, "energy_above_hull_meV_per_atom": 95, "cohesive_energy_eV_per_atom": 6.26, "band_gap_eV": 0.0, "states_at_fermi_level_per_eV_per_atom": 0.69, "unenhanced_sommerfeld_coefficient_mJ_per_K2_per_mol_of_atoms": 1.63, "density_g_per_cm3": 10.05, "volume_Å3_per_atom": 15.4, "magnetic_order": "ferromagnetic", "kind_of_order_is_decided_in_this_method": true, "net_moment_μB_per_formula_unit": 2.75, "dimensions_of_bonding": 3, "is_polar": false, "nearest_neighbours_Å": {"Nb–Ru": 2.58, "Mn–Ru": 2.67, "Nb–Mn": 2.67}, "neighbours": {"Nb1": "7 Ru at 2.58 to 2.77 Å, 1 Mn at 2.67 Å and 5 Nb (2 at 3.17, 2 at 3.20 and 1 at 3.36 Å)", "Nb2": "8 Ru at 2.63 to 3.00 Å, 2 Mn at 2.83 Å and 4 Nb (2 at 3.17, 1 at 3.33 and 1 at 3.36 Å)", "Mn": "6 Nb (2 at 2.67 and 4 at 2.83 Å) and 6 Ru (2 at 2.67 and 4 at 2.95 Å) [cuboctahedron]", "Ru1": "2 Mn at 2.67 Å, 4 Nb at 2.72 Å and 6 Ru (2 at 2.74 and 4 at 2.99 Å) [cuboctahedron]", "Ru2": "7 Nb at 2.58 to 3.00 Å and 6 Ru (1 at 2.74, 4 at 3.03 and 1 at 3.05 Å)", "Ru3": "6 Nb at 2.60 to 2.78 Å, 2 Mn at 2.95 Å and 5 Ru (2 at 2.99, 2 at 3.03 and 1 at 3.05 Å)"}, "lowest_mixture_of_other_formulas": [{"formula": "NbRu", "space_group": "Immm", "share_of_atoms": 0.6, "formation_energy_eV_per_atom": -0.309, "structure_is_by_analogy": true}, {"formula": "NbMnRu2", "space_group": "Fm-3m", "share_of_atoms": 0.4, "formation_energy_eV_per_atom": -0.312, "structure_is_from": "the Materials Project"}], "energy_above_that_mixture_meV_per_atom": 95}, "run_times": {"relaxation_and_ground_state": ["The learned potential PET-OMat, first guess at the structure, which DFT may not use (10 atoms): 11 s on 4 vCPUs (AMD EPYC).", "r²SCAN single point (10 atoms, 72 k-points, spin-polarised): 19 s on 4 vCPUs (Intel Xeon).", "r²SCAN single point, 15 runs (spin-polarised): from 10 s (10 atoms, 240 k-points, light settings) to 2.0 min (40 atoms, 144 k-points) on 16 vCPUs, summing to 7.2 min.", "r²SCAN relaxation, 5 runs (spin-polarised): from 37 s (10 atoms, 243 k-points, 9 steps) to 5.2 min (40 atoms, 144 k-points, 6 steps) on 16 vCPUs (AMD EPYC), summing to 11 min.", "r²SCAN single point with band energies (10 atoms, 576 k-points, bands at 433 k-points, spin-polarised): 23 s on 16 vCPUs (AMD EPYC).", "Together these used 4.9 vCPU-hours."]}}